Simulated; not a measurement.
{"material": "amorphous Ge₄₀As₂₅S₃₅", "family": "infrared chalcogenide glasses", "design": {"base": "Ge", "second": "S", "second_percent": 35, "third": "As", "third_percent": 25, "fourth": null, "fourth_percent": 0}, "nominal_atomic_percent": {"As": 25.0, "Ge": 40.0, "S": 35.0}, "method": "One cell of this glass, which learned potentials quenched from the melt and DFT then relaxed. One cell's values scatter about the glass's. The melts were cooled under a load, which was chosen to bring six trial glasses near their measured densities. So fast a quench leaves more disorder than a real glass has, and the composition may really crystallise or unmix. The cells were relaxed in r²SCAN+rVV10 at one k-point, without spin, first by VASP and then more tightly by our DFT code, which moved this cell's atoms by up to 0.02 Å. The density, the neighbours, the spectrum and HSE06's levels are our DFT code's, of the cells as it left them. The moduli, the formation energy and any dielectric constant are VASP's, of the cells as VASP had left them. A cell counts as relaxed if no force is over 0.15 eV/Å. A learned potential proposes how the ions follow a strain or a field, and directions in which it slides are pinned. That can leave one cell's modulus a fifth too high. The moduli are Voigt's averages, an upper bound. Neighbours are counted within 0.4 Å of the sum of their covalent radii but not across four-membered rings, and their means are over the atoms. The mean bond length averages each kind of bond's median. The formation energy is from the elements' crystals and molecules, whose runs had their own cutoff and k-meshes, with no correction. The electrons' responses are plain r²SCAN's. The spectrum is our DFT code's, of independent electrons on a 2×2×2 mesh, with the empty bands raised by HSE06's shift. Tauc's line is fitted where α is 100,000 to 400,000 per cm. The index is at 1550 nm, from that spectrum alone. The index leaves out the defects' absorption, below the Tauc gap or under 0.25 eV in r²SCAN. From that cut up to the foot of the range of Tauc's fit, or to 0.2 eV above the cut if that is higher, ε₂ is capped by a curve of Tauc's form, (1 − cut/E)², which is scaled to meet the spectrum there, so that ε₂ falls to zero with no step. That shape is a choice. The cut, and the share of ε₂ that the cap keeps, are the whole glass's. A nearly gapless cell's index can be a fifth from the others'. In plain r²SCAN this cell's gap is 0.48 eV at Γ, but 0.26 eV on the spectrum's mesh, so a gap at Γ overstates its band gap.", "check_against_measurements": {"summary": "Against measurements on chalcogenide films and glasses, this method's mean error, and its root-mean-square error in a change, were: density 3% low and 4% (32 cases, and 1 with no value); Young's modulus 14% low and 20% (32 cases); index 7% high and 11% (18 cases); dielectric constant κ 4% high and 24% (8 cases, and 2 with no value); Tauc gap 22% low and 29% (27 cases). Over amorphous materials of all sorts, they were 1% high and 2% for 50 bond lengths, and 1% high and 13% for 53 coordination numbers. Between like materials the Tauc gap did no better than predicting no change. There were too few cases to judge dielectric constant κ. No formation energy or thermal conductivity was compared. The check didn't have the cap on the spectrum, or our DFT code's relaxation, spectra and levels, so the errors with those are untested.", "properties": {"density": {"bar": "met", "least_change_taken_as_resolved": "10%"}, "Young's modulus": {"bar": "missed, with an error in a change of 20%, against a bar of 13% and 44% for predicting no change", "least_change_taken_as_resolved": "22%"}, "refractive index": {"bar": "missed, with an error in a change of 11%, against a bar of 3.5% and 22% for predicting no change", "least_change_taken_as_resolved": "13%"}, "mean bond length": {"bar": "missed, with an error in a change of 2.7% among films, against a bar of 2% and 22% for predicting no change", "least_change_taken_as_resolved": "4%"}, "mean coordination number": {"bar": "missed, with an error in a change of 13% (15% among films), against a bar of 10% and 69% for predicting no change", "least_change_taken_as_resolved": "17%"}}, "failed": {"Tauc gap, between like materials": "an error in a change of 29%, against a bar of 9% and 24% for predicting no change"}}, "atoms_in_the_cell": {"As": 24, "Ge": 39, "S": 34}, "density_g_per_cm3": 4.124, "youngs_modulus_gpa": null, "mean_coordination": 3.031, "mean_bond_length_angstrom": 2.397, "formation_energy_ev_per_atom": -0.067, "static_dielectric_constant": null, "refractive_index": 3.703, "tauc_gap_ev": null, "bulk_modulus_gpa": null, "shear_modulus_gpa": null, "electronic_dielectric_constant": null, "hse06_gap_between_levels_at_gamma_ev": 0.737, "failures": [], "structure_from_the_learned_potential": {"cubic_cell_side_angstrom": 13.181, "positions_angstrom": {"As": [[12.296, 9.078, 1.003], [8.79, 7.521, 1.089], [2.391, 0.894, 7.566], [10.11, 4.261, 9.805], [12.129, 3.33, 11.006], [10.688, 8.046, 2.588], [13.178, 5.463, 9.227], [5.069, 9.171, 11.147], [3.636, 2.262, 1.227], [8.468, 4.572, 11.624], [5.24, 6.865, 2.99], [11.949, 1.811, 9.022], [8.332, 0.957, 12.846], [5.003, 5.266, 10.079], [2.449, 2.739, 4.168], [9.609, 2.394, 1.265], [4.145, 4.694, 1.173], [1.783, 7.164, 11.767], [9.471, 2.035, 9.017], [6.505, 13.14, 0.913], [6.438, 3.987, 0.771], [4.974, 5.825, 5.154], [1.528, 12.571, 5.807], [5.877, 2.142, 2.356]], "Ge": [[12.673, 3.643, 7.528], [11.625, 1.928, 13.038], [0.507, 13.103, 8.986], [2.982, 9.145, 12.479], [10.937, 3.581, 5.796], [0.053, 3.167, 2.962], [7.394, 5.765, 2.23], [11.889, 9.284, 5.469], [8.292, 10.496, 9.218], [9.083, 10.159, 2.789], [6.112, 8.762, 4.309], [4.104, 7.468, 9.401], [0.797, 9.324, 6.884], [12.197, 11.092, 10.164], [5.504, 10.07, 6.433], [2.993, 12.437, 11.505], [2.935, 2.541, 9.896], [1.681, 3.006, 6.563], [3.858, 10.473, 2.732], [9.883, 12.322, 0.053], [11.234, 9.535, 11.988], [4.686, 0.742, 12.673], [10.205, 0.836, 3.095], [2.884, 10.64, 6.505], [7.004, 6.483, 10.784], [8.658, 2.866, 6.687], [3.15, 0.322, 4.329], [7.923, 7.85, 8.748], [4.927, 3.461, 4.483], [11.796, 5.399, 2.864], [9.243, 11.302, 5.086], [11.886, 7.51, 8.802], [5.496, 13.051, 9.057], [9.965, 6.189, 12.596], [3.539, 5.416, 12.069], [6.427, 0.808, 6.621], [7.429, 5.853, 5.45], [0.265, 6.985, 0.509], [2.045, 6.386, 8.188]], "S": [[6.027, 7.67, 12.522], [5.256, 12.92, 4.872], [3.009, 12.499, 2.268], [8.593, 0.288, 4.501], [6.129, 10.35, 2.666], [11.974, 5.313, 12.979], [2.113, 3.744, 11.671], [0.284, 9.121, 9.177], [5.203, 1.698, 10.662], [10.783, 11.957, 2.176], [0.287, 1.817, 1.141], [11.81, 5.519, 5.149], [3.08, 4.488, 7.579], [10.424, 7.7, 10.787], [2.943, 9.472, 4.504], [0.826, 6.216, 2.506], [3.705, 11.6, 9.553], [11.888, 1.737, 4.429], [10.323, 11.504, 8.994], [9.171, 10.351, 12.546], [10.601, 8.169, 7.173], [8.188, 7.951, 4.918], [7.705, 11.022, 6.903], [1.615, 10.916, 12.335], [1.487, 7.261, 6.247], [8.354, 4.548, 3.866], [5.689, 8.002, 7.769], [1.422, 0.803, 10.978], [8.283, 5.14, 7.375], [3.057, 8.799, 1.471], [5.276, 2.787, 6.6], [7.162, 12.155, 10.321], [11.734, 12.95, 12.215], [11.312, 11.519, 5.826]]}}, "structure_relaxed_by_dft": {"cubic_cell_side_angstrom": 13.207, "positions_angstrom": {"As": [[12.3, 9.071, 1.023], [8.742, 7.525, 1.076], [2.385, 0.898, 7.53], [10.173, 4.247, 9.86], [12.154, 3.308, 11.082], [10.663, 8.057, 2.569], [0.038, 5.453, 9.261], [5.033, 9.214, 11.114], [3.666, 2.252, 1.219], [8.471, 4.606, 11.621], [5.286, 6.796, 2.98], [12.036, 1.845, 9.044], [8.376, 0.945, 12.825], [4.979, 5.331, 10.068], [2.504, 2.849, 4.11], [9.57, 2.354, 1.304], [4.139, 4.71, 1.135], [1.727, 7.174, 11.81], [9.564, 2.022, 8.985], [6.485, 13.17, 0.784], [6.429, 4.002, 0.605], [5.063, 5.853, 5.197], [1.617, 12.598, 5.764], [6.014, 2.067, 2.19]], "Ge": [[12.756, 3.673, 7.523], [11.663, 1.912, 13.145], [0.472, 13.073, 8.814], [2.971, 9.15, 12.469], [10.959, 3.615, 5.84], [0.053, 3.141, 3.018], [7.416, 5.696, 2.154], [11.899, 9.367, 5.553], [8.21, 10.511, 9.368], [9.11, 10.17, 2.831], [6.173, 8.716, 4.223], [4.064, 7.51, 9.387], [0.839, 9.352, 6.916], [12.162, 11.163, 10.24], [5.54, 9.871, 6.401], [2.934, 12.439, 11.462], [2.805, 2.516, 9.895], [1.748, 3.052, 6.521], [3.893, 10.511, 2.718], [9.888, 12.34, 0.077], [11.225, 9.586, 12.057], [4.61, 0.758, 12.606], [10.127, 0.849, 3.204], [2.977, 10.633, 6.39], [7.009, 6.498, 10.76], [8.651, 2.917, 6.687], [3.179, 0.412, 4.258], [7.967, 7.882, 8.766], [5.098, 3.438, 4.563], [11.856, 5.323, 2.892], [9.266, 11.338, 5.191], [12.004, 7.524, 8.857], [5.456, 13.074, 9.078], [9.967, 6.229, 12.607], [3.492, 5.422, 12.066], [6.362, 0.792, 6.669], [7.505, 5.864, 5.428], [0.238, 6.988, 0.536], [2.057, 6.392, 8.145]], "S": [[6.083, 7.726, 12.485], [5.25, 13.012, 4.863], [3.044, 12.534, 2.219], [8.649, 0.361, 4.786], [6.181, 10.435, 2.719], [11.968, 5.331, 13.036], [2.127, 3.675, 11.756], [0.382, 9.126, 9.2], [5.116, 1.732, 10.603], [10.701, 12.016, 2.254], [0.318, 1.815, 1.197], [11.835, 5.562, 5.167], [3.155, 4.537, 7.54], [10.474, 7.745, 10.847], [2.905, 9.454, 4.424], [0.85, 6.219, 2.502], [3.663, 11.595, 9.511], [11.876, 1.738, 4.444], [10.191, 11.587, 9.171], [9.138, 10.339, 12.708], [10.7, 8.161, 7.243], [8.231, 8.003, 4.938], [7.524, 10.997, 6.996], [1.579, 10.901, 12.333], [1.495, 7.293, 6.213], [8.409, 4.548, 3.815], [5.736, 7.974, 7.802], [1.349, 0.76, 10.874], [8.386, 5.22, 7.364], [3.164, 8.806, 1.426], [5.349, 2.828, 6.742], [7.055, 12.208, 10.438], [11.811, 12.937, 12.374], [11.302, 11.571, 6.043]]}}, "structure_as_vasp_had_left_it": {"cubic_cell_side_angstrom": 13.216, "positions_angstrom": {"As": [[12.31, 9.078, 1.027], [8.75, 7.53, 1.076], [2.395, 0.899, 7.534], [10.181, 4.252, 9.862], [12.166, 3.315, 11.086], [10.673, 8.054, 2.573], [0.039, 5.452, 9.267], [5.041, 9.222, 11.117], [3.666, 2.256, 1.222], [8.477, 4.6, 11.63], [5.29, 6.801, 2.975], [12.048, 1.845, 9.051], [8.378, 0.941, 12.833], [4.982, 5.335, 10.076], [2.511, 2.851, 4.106], [9.572, 2.358, 1.303], [4.142, 4.718, 1.141], [1.725, 7.18, 11.81], [9.573, 2.021, 8.993], [6.488, 13.176, 0.792], [6.434, 4.005, 0.602], [5.063, 5.855, 5.194], [1.616, 12.607, 5.769], [6.017, 2.075, 2.195]], "Ge": [[12.767, 3.671, 7.523], [11.669, 1.917, 13.151], [0.48, 13.075, 8.818], [2.974, 9.157, 12.469], [10.961, 3.618, 5.844], [0.051, 3.154, 3.018], [7.424, 5.699, 2.154], [11.903, 9.379, 5.554], [8.211, 10.514, 9.386], [9.111, 10.171, 2.839], [6.174, 8.723, 4.231], [4.069, 7.519, 9.391], [0.839, 9.354, 6.915], [12.164, 11.177, 10.251], [5.542, 9.878, 6.411], [2.935, 12.451, 11.472], [2.811, 2.523, 9.898], [1.754, 3.054, 6.521], [3.9, 10.516, 2.716], [9.895, 12.347, 0.083], [11.232, 9.592, 12.066], [4.613, 0.758, 12.618], [10.131, 0.854, 3.207], [2.978, 10.638, 6.395], [7.019, 6.5, 10.766], [8.65, 2.916, 6.692], [3.179, 0.41, 4.256], [7.979, 7.885, 8.771], [5.103, 3.438, 4.556], [11.855, 5.341, 2.897], [9.269, 11.35, 5.199], [12.015, 7.529, 8.86], [5.459, 13.083, 9.086], [9.974, 6.229, 12.614], [3.494, 5.43, 12.077], [6.369, 0.784, 6.674], [7.509, 5.868, 5.432], [0.241, 6.994, 0.535], [2.061, 6.395, 8.151]], "S": [[6.088, 7.734, 12.49], [5.252, 13.015, 4.865], [3.047, 12.541, 2.214], [8.646, 0.363, 4.788], [6.192, 10.442, 2.723], [11.979, 5.331, 13.052], [2.13, 3.676, 11.769], [0.386, 9.131, 9.202], [5.125, 1.734, 10.613], [10.71, 12.027, 2.26], [0.318, 1.819, 1.197], [11.839, 5.571, 5.176], [3.165, 4.535, 7.547], [10.482, 7.747, 10.854], [2.909, 9.458, 4.425], [0.848, 6.229, 2.51], [3.663, 11.603, 9.516], [11.88, 1.741, 4.447], [10.188, 11.601, 9.182], [9.141, 10.342, 12.725], [10.703, 8.169, 7.246], [8.238, 8.011, 4.941], [7.523, 11.007, 7.009], [1.576, 10.91, 12.343], [1.497, 7.291, 6.21], [8.417, 4.548, 3.819], [5.742, 7.972, 7.802], [1.349, 0.764, 10.883], [8.387, 5.223, 7.373], [3.175, 8.807, 1.422], [5.362, 2.831, 6.737], [7.054, 12.213, 10.455], [11.821, 12.945, 12.38], [11.308, 11.585, 6.055]]}}, "notes_on_the_results": {"why_null": "Values of tauc_gap_ev that aren't known to be sound are left out. Values of youngs_modulus_gpa, bulk_modulus_gpa, shear_modulus_gpa, electronic_dielectric_constant and static_dielectric_constant that aren't known to be sound are left out."}, "run_times": ["melt and quench on a learned NEP in LAMMPS, and an anneal on PET-MAD-S 1.6, 6 runs (97 to 103 atoms): 1,334 to 1,493 s each on 4 vCPUs (Intel Xeon).", "r²SCAN+rVV10 relaxation in our DFT code, 6 runs (97 to 103 atoms): 37 to 75 s each on 8 vCPUs (AMD EPYC).", "r²SCAN optical spectrum and HSE06 levels in our DFT code, 6 runs (97 to 103 atoms): 81 to 367 s each on 16 vCPUs (AMD EPYC, Intel Xeon)."]}